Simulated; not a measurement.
{"formula": "KAg2HfCl8", "space_group": "P-1", "property": "orbital make-up of the electronic states", "method": {"name": "r²SCAN+rVV10, with Löwdin's projections of the states", "program": "our DFT code", "known_error": "In our tests on 61 crystals, our DFT code and VASP agreed within 0.05 eV on a centre and 1 point on a share nine times in ten, but another choice of orbitals often changes a share by 10 to 60% of itself, and typically moves a centre by 0.1 eV, or by 0.3 for an early metal's d and 0.7 for a metal's p."}, "notes": ["Our DFT code projects the states on free atoms' orbitals, made orthogonal by Löwdin's method, and our own script averages over energy, so counts and shares are approximate.", "A shell's centre is the mean energy of the middle 80% of its filled states, over all its element's atoms, and its marks are the means around their 10% and 90% points. Its count includes its share of the bonds, so a formally empty shell has one too.", "Energies are from the Fermi level, and states are counted down to −12 eV, or −17 for K 3p, Hf 5d and Cl 3p. A shell may have gaps between its marks, so its centre is a mean and needn't be a level. Weight in a distant band can pull a mark far out, and the centre too.", "Densities of states are of both spins, and are converged to about 5%, except beside narrow peaks and in dips. Those at the Fermi level are averaged over about 0.1 eV, so beside a steep edge they take in its tail.", "The empty d shell of K isn't projected on, though those of Ca, Sr and Ba are. So the other atoms' figures take in part of that weight, and can read up to about a fifth higher than they would beside one of those three.", "The rest of the states lies in shells that aren't named, such as most elements' outer s, or in no orbital, as between the atoms. Most metals' empty p shells aren't projected on, so their neighbours' counts and shares take in part of that weight.", "These states are calculated without spin–orbit coupling, which would split Hf 5d."], "caution": "The crystal's structure or ground state is in some doubt; see the notes after the results.", "values": {"filled_shells": {"K 3p": {"electrons_per_atom": 6.0, "centre_eV": -12.2, "lower_mark_eV": -12.3, "upper_mark_eV": -12.1}, "Ag 4d": {"electrons_per_atom": 9.7, "centre_eV": -2.43, "lower_mark_eV": -4.1, "upper_mark_eV": -0.9}, "Hf 5d": {"electrons_per_atom": 2.4, "centre_eV": null, "lower_mark_eV": null, "upper_mark_eV": -2.0}, "Cl 3p": {"electrons_per_atom": 5.5, "centre_eV": -2.44, "lower_mark_eV": -4.2, "upper_mark_eV": -0.9}}, "states_at_the_fermi_level_per_eV_per_atom": 0.14, "mean_states_per_eV_per_atom_in_ranges_from_the_fermi_level": {"−1.5 to 0 eV": 0.91, "−0.3 to 0 eV": 0.26, "0 to 0.3 eV": 0.16, "0 to 1.5 eV": 0.056}, "shares_at_the_fermi_level_percent": {"Cl 3p": 62, "Ag 4d": 34, "the rest": 3}, "states_at_the_fermi_level_per_eV_per_atom_of_its_element": {"Ag 4d": 0.28, "Hf 5d": 0.007, "Cl 3p": 0.13}}, "structure": {"cell": {"a": 6.182, "b": 6.362, "c": 8.395, "alpha": 94.4, "beta": 111.04, "gamma": 88.26}, "sites": [["K", "1a", 0, 0, 0], ["Ag", "2i", 0.4348, 0.4571, 0.7731], ["Hf", "1b", 0, 0, 0.5], ["Cl", "2i", 0.1976, 0.3229, 0.4777], ["Cl", "2i", 0.2127, 0.8082, 0.3429], ["Cl", "2i", 0.2162, 0.4736, 0.9788], ["Cl", "2i", 0.3174, 0.927, 0.7689]], "relaxed_in": "r²SCAN+rVV10", "starting_structure": "a calculated one from the Alexandria database"}, "ground_state": {"method": "r²SCAN+rVV10", "program": "our DFT code", "energy_above_hull_meV_per_atom": 74, "magnetic_order": "none"}, "notes_on_the_results": {"notes": ["Part of Hf 5d lies far down, among the s bands, which pull its lower mark down to −14.5 eV, and can pull its centre too, which comes out at −4.49 eV, so neither is given as a value.", "Within 1.5 eV of the Fermi level the density of states, per eV and atom and averaged over about 0.1 eV, is highest (1.81) at the lower end of that range. Within 1.5 eV of the Fermi level it is lowest (0.000) at the upper end of that range.", "The remaining notes are on the crystal's structure and ground state.", "The crystal's relaxation moved far from the starting structure.", "The ground state's Fermi level lies about 0.4 eV below a gap of about 2.9 eV, with 1 hole between them for every 12 atoms.", "By the formula's charges, there are holes on its Ag or its anions, which r²SCAN+rVV10 may spread too far. So the real crystal may have moments or a gap, as most other salts with such holes do in our calculations."]}, "run_times": {"this_property": ["Our DFT code, r²SCAN+rVV10 single point with density of states (12 atoms, 180 k-points, 1,188-point k-mesh for the density of states): 2.2 min on 16 vCPUs (Intel Xeon)."]}}